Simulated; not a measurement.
{"formula": "NpOBr", "space_group": "R-3m", "property": "effective masses", "method": {"name": "r²SCAN+rVV10 without spin–orbit coupling or phonons, as the bare bands' conductivity masses, averaged over each edge's carriers at 300 K", "program": "The DFT code and BoltzTraP2 26.3.1"}, "notes": ["A carrier's mass is the harmonic mean over directions.", "The distance to the next band is the least at one k-point, among the states within 0.1 eV of the edge.", "The masses are averaged over magnetic domains.", "The moments are held in their order, which a real crystal may have lost at 300 K. Another order, even of nearly the same energy, can halve or double a heavy mass.", "Values are capped at 50 mₑ. A heavier mass is only rough, and the interpolation's noise can make it far too light.", "In reality an actinide's 5f bands are much changed by spin–orbit coupling and by correlation, which are left out, so the figures for any edge that is made of them are only a rough guide.", "The remaining notes are on the crystal's structure and ground state.", "A partly filled 5f shell has several states in r²SCAN, and a calculation can end in one that is up to 0.1 eV per atom above the lowest, with another gap and another ranking of the magnetic orders.", "The ground state's moments on neptunium are the spins alone, without the orbital moments that spin–orbit coupling brings. The real moments on neptunium, and their order, may be quite different, or they may vanish.", "r²SCAN puts the filled 5f levels of neptunium too high and the empty ones too low, so the real gap may be much wider than r²SCAN's, as it was by 1.5 to 2 eV in our tests of three dioxides.", "With spin–orbit coupling a gap in r²SCAN+rVV10 is usually too narrow, so it needn't be nearer the real one than the gap without.", "r²SCAN+rVV10 can choose the wrong magnetic order, or give one to a crystal that really has none."], "caution": "Some of these results are doubtful; see the notes after them.", "values": {"electron_mass_mₑ": 1.5, "electron_masses_by_direction_mₑ": {"in the ab plane": 1.0, "along c": "over 50"}, "electron_density_of_states_mass_mₑ": 3.6, "effective_density_of_conduction_states_at_300_K_per_cm3": 1.7e+20, "distance_to_the_next_conduction_band_of_its_spin_eV": 0.3, "hole_mass_mₑ": 9.9, "hole_masses_by_direction_mₑ": {"in the ab plane": 8.0, "along c": 18}, "hole_density_of_states_mass_mₑ": 9.2, "effective_density_of_valence_states_at_300_K_per_cm3": 7e+20, "distance_to_the_next_valence_band_of_its_spin_eV": 0.01}, "structure": {"cell": {"a": 3.952, "c": 30.331}, "sites": [["Np", "6c", 0, 0, 0.216], ["O", "6c", 0, 0, 0.1377], ["Br", "6c", 0, 0, 0.3851]], "relaxed_in": "r²SCAN+rVV10", "starting_structure": "a calculated one from the Alexandria database"}, "ground_state": {"method": "r²SCAN+rVV10", "program": "dft", "energy_above_hull_meV_per_atom": 68, "magnetic_order": "antiferromagnetic"}, "notes_on_the_results": {"notes": ["Electrons: 1.02 mₑ in the ab plane and 90 along c, with a harmonic mean of 1.53. Their density-of-states mass, with all bands and valleys, is 3.57 mₑ. At the edge's own wavevector, the next band of its spin lies 0.64 eV higher. Among the states within 0.1 eV of the edge, that vertical distance falls to about 0.30 eV.", "The gap of these bands, 1.02 eV, is well under HSE06's, 2.23, so their edges may be other states than the real ones, or have other shapes.", "The magnetic cell is twice as large as the crystal's primitive cell. That folds the bands, so the next band can be the same one, brought from another wavevector.", "The remaining notes are on the crystal's structure and ground state.", "The crystal lies 68 meV per atom above another structure of this formula, one built by analogy with a form of PuOBr, in space group P4/nmm.", "In its magnetic order, a distortion strains the crystal by up to 0.5% and shifts atoms by up to 0.03 Å, which is averaged out in the structure that is given."], "on_the_method": {"known_error": "We have no test on magnets or on bands as narrow as its holes', whose masses depend strongly on the functional, and whose real carriers often hop as small polarons."}}, "run_times": {"this_property": ["r²SCAN+rVV10 single point with band energies, 5 runs (12 atoms, 256 k-points, spin-polarised): from 1.8 min (bands at 320 k-points) to 3.7 min (bands at 291 k-points) on 16 vCPUs, summing to 15 min.", "BoltzTraP2, band interpolation and Boltzmann transport (12 atoms, 20 bands, 579 irreducible k-points): 9 s on 4 vCPUs (AMD EPYC).", "Together these used 4.0 vCPU-hours."]}}